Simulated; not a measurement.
{"formula": "MgAg", "space_group": "Pm-3m", "property": "relaxed structure and ground state", "method": {"name": "PBE", "program": "dft", "in_general": "The crystal is relaxed with density functional theory in a plane-wave PAW code, using PBE, a GGA functional, with spin. DFT starts from a learned potential's guess (PET-MAD or PET-OMat) where that lies near the starting structure, and from the starting structure too where the guess goes far. A few collinear magnetic orders are tried wherever a moment survives, and the relaxation keeps the starting symmetry unless such an order lowers it. All this is at 0 K, for perfectly ordered crystals, without zero-point energy, spin–orbit coupling, a Hubbard U or long-range dispersion forces."}, "structure": {"cell": {"a": 3.335}, "sites": [["Mg", "1a", 0, 0, 0], ["Ag", "1b", 0.5, 0.5, 0.5]], "relaxed_in": "PBE", "starting_structure": "a measured one from the Crystallography Open Database", "before_relaxation": {"space_group": "Pm-3m", "cell": {"a": 3.311}, "sites": [["Mg", "1a", 0, 0, 0], ["Ag", "1b", 0.5, 0.5, 0.5]]}}, "values": {"volume_Å3_per_atom": 18.55, "density_g_per_cm3": 5.91, "formation_energy_eV_per_atom": -0.252, "band_gap_eV": 0.0, "magnetic_order": "none"}, "measured": ["Measured at an unlisted temperature: a = 3.311 Å (Matsuo et al., Scripta Metallurgica, 1978; COD 1509456). The relaxed volume is 2.2% larger."], "notes_on_the_results": {"notes": ["Relaxed MgAg: space group Pm-3m, 2 atoms in the primitive cell, 18.55 Å³ per atom, 5.91 g/cm³", "Neighbours: Mg has 8 Ag at 2.89 Å and 6 Mg at 3.34 Å. Ag has 8 Mg at 2.89 Å and 6 Ag at 3.34 Å.", "Formation energy: −0.252 eV per atom, from hcp Mg (space group P6_3/mmc) and fcc Ag (space group Fm-3m).", "Magnetism: no moments. No lower state came from starting with parallel spins.", "Band gap (PBE): none, so it is a metal. The density of states at the Fermi level, averaged over about 0.1 eV, is 0.29 per eV per atom."]}, "run_times": {"this_calculation": ["The learned potential PET-MAD, first guess at the structure, which DFT may not use (2 atoms): 14 s on 4 vCPUs (Intel Xeon).", "PBE single point, 4 runs (2 atoms): from 2 s (256 k-points, spin-polarised) to 4 s (1,458 k-points, spin-polarised, light settings) on 4 vCPUs, summing to 10 s.", "PBE relaxation, 2 runs (2 atoms): 9 s (2,916 k-points, 5 steps) and 12 s (5,488 k-points, 4 steps) on 4 vCPUs (Intel Xeon).", "PBE single point with band energies (2 atoms, 1,372 k-points, bands at 204 k-points): 4 s on 4 vCPUs (AMD EPYC).", "Together these used 3.3 vCPU-minutes."]}}